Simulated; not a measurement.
{"formula": "Mg4V2O9", "space_group": "P-3c1", "property": "Seebeck coefficient against doping and temperature", "of": {"carriers": "holes"}, "method": {"name": "Boltzmann equation at a constant relaxation time, on r²SCAN's bands with spin–orbit coupling", "program": "The DFT code and BoltzTraP2 26.3.1", "known_error": "In our only tests with gaps over 1 eV in r²SCAN, on three oxides and TiCoSb, whose gaps reach 2.2 eV, it fell short of all 14 measured coefficients, typically by a third. Our checks add no k-points between the lines that a note describes, so a value can occasionally be off by several times what they show, above all where many bands cross near an edge, as in a supercell."}, "notes": ["Each mass is that of one parabolic band with as many holes and the same conductivity or Seebeck coefficient.", "The values without an axis are for grains of all orientations side by side.", "While one sign of carrier conducts, the coefficient depends on how the relaxation time changes with energy, and not on its length. The second set of values has scattering in proportion to the density of states, which in doped crystals missed measurements by more, nearly always falling short, and sometimes had the wrong sign.", "Doping only moves the Fermi level in the static crystal's bands, which is crude at 10²¹ per cm³. Phonon drag and polarons are left out, and whether the crystal can be so doped or so heated isn't calculated.", "The remaining notes are on the crystal's structure and ground state.", "In our tests on thirteen oxides of pentavalent V, the gap in r²SCAN was from 13% narrower than the measured one to 30% wider, and more often wider."], "caution": "Some of these results are doubtful; see the notes after them.", "values": {"net_doping_per_cm3": [1e+18, 1e+19, 1e+20, 1e+21], "seebeck_coefficient_microvolt_per_K": {"300 K": [738, 540, 347, 174], "600 K": [817, 618, 420, 224], "900 K": [844, 646, 447, 248]}, "seebeck_coefficient_with_scattering_by_density_of_states_microvolt_per_K": {"300 K": [603, 406, 218, 89], "600 K": [781, 583, 388, 220], "900 K": [862, 664, 467, 279]}, "seebeck_coefficient_by_axis_microvolt_per_K": {"a": {"300 K": [740, 542, 349, 176], "600 K": [818, 620, 422, 225], "900 K": [845, 646, 448, 249]}, "c": {"300 K": [688, 490, 298, 127], "600 K": [771, 573, 375, 179], "900 K": [823, 625, 427, 232]}}, "conductivity_over_relaxation_time_1e18_per_ohm_m_s": {"300 K": [0.0091, 0.09, 0.89, 8.0], "600 K": [0.0063, 0.063, 0.63, 5.9], "900 K": [0.0049, 0.049, 0.48, 4.6]}, "conductivity_over_relaxation_time_by_axis_1e18_per_ohm_m_s": {"a": {"300 K": [0.013, 0.13, 1.3, 11], "600 K": [0.0091, 0.091, 0.91, 8.5], "900 K": [0.0071, 0.071, 0.71, 6.7]}, "c": {"300 K": [0.0014, 0.014, 0.13, 0.98], "600 K": [0.00067, 0.0067, 0.065, 0.56], "900 K": [0.00043, 0.0043, 0.043, 0.39]}}, "fermi_level_below_the_valence_band_top_eV": {"300 K": [-0.14, -0.08, -0.02, 0.05], "600 K": [-0.37, -0.25, -0.13, 0.0], "900 K": [-0.61, -0.43, -0.25, -0.06]}, "conductivity_mass_in_electron_masses": {"300 K": [3.1, 3.1, 3.2, 3.5], "600 K": [4.5, 4.5, 4.5, 4.8], "900 K": [5.8, 5.8, 5.8, 6.1]}, "seebeck_mass_in_electron_masses": {"300 K": [6.6, 6.7, 6.9, 7.6], "600 K": [6.1, 6.1, 6.1, 5.9], "900 K": [5.0, 5.0, 5.0, 4.8]}, "highest_power_factor_over_relaxation_time_1e10_W_per_m_K2_s": {"300 K": 24, "600 K": 29, "900 K": 28}, "doping_at_that_power_factor_per_cm3": {"300 K": 1e+21, "600 K": 1e+21, "900 K": 1e+21}, "seebeck_coefficient_at_that_power_factor_microvolt_per_K": {"300 K": 174, "600 K": 224, "900 K": 248}, "gap_of_these_bands_eV": 2.31}, "structure": {"cell": {"a": 5.027, "c": 13.582}, "sites": [["Mg", "4d", "1/3", "2/3", 0.0201], ["Mg", "4d", "1/3", "2/3", 0.3073], ["V", "4c", 0, 0, 0.1448], ["O", "6f", 0.2824, 0, 0.25], ["O", "12g", 0.0303, 0.3304, 0.9133]], "relaxed_in": "r²SCAN", "starting_structure": "a calculated one from the Alexandria database"}, "ground_state": {"method": "r²SCAN", "program": "dft", "energy_above_hull_meV_per_atom": 70, "magnetic_order": "none"}, "notes_on_the_results": {"notes": ["The bands have a gap of 2.31 eV, against a gap of 2.33 eV without spin–orbit coupling.", "The sums count the calculated bands' states within 1.2 eV of the band edges, with BoltzTraP2's limit on the Fermi function's argument (fd._FD_XMAX) set to 60. For the second set, our script finds the mean squared velocity at each energy in bins of 0.005 meV, on up to eight randomly shifted k-meshes.", "BoltzTraP2 interpolated the bands from 597 k-points that symmetry leaves distinct, and misses further points near the edges by about 1 meV. The crystal's lattice planes lie up to 13.6 Å apart, so each k-point near a band edge was put on a line of 16 across the zone, at right angles to those planes. As a check, the sums were repeated with lines of half as many, and with a Fourier series that is smoother from one line to the next, each time with other random shifts. That changes the given tables of Seebeck coefficients and conductivities by 3% or less, with a coefficient's size taken as at least 86 μV/K and at most 500.", "The highest power factor is sought among the dopings of 10¹⁷ to 10²¹ per cm³ that give the coefficient the carriers' own sign, and leave the Fermi level within 0.5 eV of the gap. At 300, 600 and 900 K it is still rising at one of those limits."]}, "run_times": {"this_property": ["r²SCAN+SOC single point with band energies, 3 runs (30 atoms, 36 k-points): from 14 s (bands at 11 k-points) to 50 s (bands at 62 k-points) on 16 vCPUs (AMD EPYC), summing to 82 s.", "r²SCAN+SOC single point with band energies, 4 runs (30 atoms, 36 k-points): from 68 s (bands at 135 k-points) to 4.2 min (bands at 136 k-points) on 16 vCPUs (Intel Xeon), summing to 7.8 min.", "BoltzTraP2, band interpolation and Boltzmann transport, 3 runs (30 atoms, 28 bands): from 29 s (305 irreducible k-points) to 42 s (597 irreducible k-points) on 4 vCPUs (Intel Xeon), summing to 1.8 min.", "Together these used 2.6 vCPU-hours."]}}